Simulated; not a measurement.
{"property": "adsorption energy", "adsorbate": "SiH4", "adsorbate_name": "silane", "adsorbate_formula": "H4Si", "surface": "TiN(111), with a full layer of F in the places of the next N", "series": ["Adsorption of the hydrides of Si, P, S and Cl on TiN(111), with a full layer of F in the places of the next N, changing the element", "Adsorption of the chlorosilanes on TiN(111), with a full layer of F in the places of the next N, changing the number of Cl", "Adsorption of SiH4 on TiN(111), changing how the surface is ended"], "definition": "The energy of the slab with one adsorbate, less those of the relaxed clean slab and the free adsorbate, so that a negative one means binding. It has no zero-point, thermal or spin–orbit term.", "method": "Plane-wave PAW DFT, with a dipole correction and Gaussian smearing of 0.2 eV, extrapolated to none. r²SCAN+rVV10 relaxed the slabs at a cutoff of 570 eV with a shifted 2×2 mesh, and their energies are single points with a shifted 3×3 mesh. rev-vdW-DF2 and vdW-DF2 each relaxed the lowest structure and its references again, with no search of its own (so a looser form may be lower in it) and with the slab scaled to its own lattice, at 510 eV (570 for vdW-DF2). The free adsorbate is in a box, at Γ with 0.01 eV of smearing. The DFT code's cutoffs are the middle of a smooth edge, and its single points have its search for lower electronic states. The slab's runs have no spin.", "slab": "The slab was cut from the bulk crystal, with 7 atomic layers, of which 4 are Ti. The lowest 3 are held at the bulk's places. A held layer of O covers its back. Its cell has 48 Ti, 36 N, 12 F and 12 O, and one adsorbate on one side, which is 1.08 per nm².", "search": "The learned potential PET-MAD with D3 and another learned potential proposed poses from 208 starts and 48 further moves. DFT took a few steps in 10 trials, and went on to relax 4. The search was for the whole molecule, and didn't look for its reactions, whose products may lie much lower. Starts were put in contact, so a barrier may lie between the gas and a structure here.", "known_errors": "This sort of face wasn't checked against measurements. On others r²SCAN+rVV10 mostly bound small adsorbates too strongly, with mean errors of 23% for atoms, radicals and CO on bare metals, 31% for other molecules there and 41% on bare conducting compounds. Against the RPA on its own structures, on Cu, Ru, Mo and TiN, r²SCAN+rVV10 bound molecules more strongly by 0.42 eV on average (44%, in 38 cases), and atoms and radicals by 0.45 eV (12%, in 17). rev-vdW-DF2 did so by 21% and 13%. In 70 random cases, two searches that were at least as thorough as this one differed by over 0.05 eV in five (by up to 1.2 eV, or about 50%), and in a sixth only one of them found a minimum with the molecule whole. So a lower structure is missed in a few per cent or more. In 25 cases, 1.3 to 2 times the area moved the energy by 0.02 eV on average (1%), and 0.19 at most. On ten metallic faces two more held layers moved CO's and O's energies by 0.06 eV on average (2%), and by 0.13 at most.", "notes": ["The full, ordered layer is an idealised ending."], "adsorption_energy_eV": {"r²SCAN+rVV10": -0.19, "rev-vdW-DF2": -0.17, "vdW-DF2": -0.19}, "agreement": "The 3 functionals agree on the sign. They span 0.02 eV, or 11% of r²SCAN+rVV10's value.", "in_r²SCAN+rVV10": {"geometry": {"about": "A bond here is a distance within 0.4 Å of the sum of two covalent radii, or 0.3 Å with H.", "binding": "No atom of it is within bonding distance of the surface, and it has no ordinary hydrogen bond.", "pair_that_comes_nearest_to_a_bond_ang": {"adsorbate Si to surface F": 3.02}, "height_of_its_lowest_Si_over_the_outermost_F_ang": 2.94, "its_most_changed_bonds_free_and_adsorbed_ang": {"Si–H": [[1.481, 1.482], [1.481, 1.482], [1.481, 1.482], [1.481, 1.482]]}, "largest_move_in_the_slab_but_for_H_ang": {"F": 0.01}, "shortest_distance_to_its_periodic_images_ang": 8.32}, "parts_of_the_energy_eV": {"straining_the_slab": 0.0, "straining_the_adsorbate": 0.0, "joining_the_two_in_those_shapes": -0.19}, "rVV10's_term_within_the_whole_eV": -0.14, "bader_charges_e": {"net_on_the_adsorbate's_atoms": 0.02}, "dipole_of_the_free_adsorbate_debye": 0.0, "work_function_clean_and_covered_eV": [4.33, 4.35], "vibrations": {"about": "Harmonic and unscaled. The slab is fixed. Modes against the surface are rough, and those under 100 cm⁻¹ aren't listed.", "free_per_cm": [2243, 2243, 2242, 2233, 977, 977, 908, 907, 907], "adsorbed_per_cm": [2237, 2237, 2236, 2227, 977, 977, 913, 903, 903, 194, 189], "change_of_zero_point_energy_on_adsorption_eV": 0.03}, "structure": {"about": "In Å, from the slab's nearest atom, with z along the outward normal.", "cell_ang": [[10.347, 0.0, 0.0], [-5.174, 8.961, 0.0], [0.0, 0.0, 26.0]], "adsorbate": ["Si -0.01 0.01 3.02", "H 0.00 0.03 4.50", "H 0.68 1.23 2.51", "H -1.41 -0.01 2.53", "H 0.71 -1.20 2.54"], "nearest_atoms_of_the_slab": ["F 0.00 0.00 0.00", "F -2.58 1.51 0.14", "F 2.60 -1.48 0.14", "F -0.02 2.99 0.09", "F -2.57 -1.51 0.09", "F 2.61 1.48 0.09", "F -0.02 -2.98 0.09", "Ti 0.89 1.54 -1.17", "Ti -1.79 0.02 -1.17", "Ti 0.92 -1.54 -1.17"]}}, "as_the_other_functionals_relaxed_it": {"rev-vdW-DF2": {"lattice_longer_by_percent": 0.1, "distance_from_its_Si_to_F_ang": 3.13}, "vdW-DF2": {"lattice_longer_by_percent": 2.5, "distance_from_its_Si_to_F_ang": 3.11}}, "orbital_levels_from_the_vacuum_eV": {"about": "An empty level within 1.2 eV of the vacuum is left out.", "r²SCAN+rVV10": {"free_adsorbate": {"highest_filled": -8.83}}}, "runs_below": "They are those on the slab with its adsorbate, and any that ran out of memory. The references' had like inputs, and are left out with their warnings. The first steps were stopped after six on purpose, which the DFT code can call a failure.", "run_times": ["relaxations with a learned potential, and not DFT (113 atoms): 12 s on one shared H100.", "search for poses with the learned potential PET-MAD-S 1.6.0 and D3 (113 atoms): 829 s on 16 vCPUs (AMD EPYC).", "r²SCAN+rVV10 first steps from several poses in the DFT code, 3 runs (113 atoms): 571 to 1,033 s each on 8 vCPUs (AMD EPYC, Intel Xeon).", "r²SCAN+rVV10 relaxation, 2 runs (113 atoms): 102 to 104 s each on 8 vCPUs (AMD EPYC).", "r²SCAN+rVV10 forces at displaced structures, for vibrations, in the DFT code (113 atoms): 2,539 s on 8 vCPUs (AMD EPYC).", "r²SCAN+rVV10 single point, 4 runs (113 atoms): 479 to 773 s each on 8 vCPUs (AMD EPYC).", "rev-vdW-DF2 relaxation (113 atoms): 94 s on 8 vCPUs (AMD EPYC).", "rev-vdW-DF2 single point (113 atoms): 93 s on 8 vCPUs (AMD EPYC).", "vdW-DF2 relaxation (113 atoms): 181 s on 8 vCPUs (AMD EPYC).", "vdW-DF2 single point (113 atoms): 164 s on 8 vCPUs (AMD EPYC)."]}